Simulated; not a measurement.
{"formula": "BaPt4Zn6", "space_group": "P-6m2", "property": "relaxed structure and formation energy", "method": {"name": "r²SCAN", "program": "our DFT code", "known_error": "On alloys and other crystals with few anions or none in our tests, it missed measured formation enthalpies by 0.05 eV per atom and volumes by 1.5% on average. Its competing phases and elements may have used any of our builds. Put on one zero, their energies agreed within 0.13 meV per atom in nine of ten, but about one magnetic run in fifty ended in another state."}, "notes": ["A learned potential took the relaxation's first steps, and DFT finished it. No distortion of lower symmetry was looked for, except any that an order of spins or orbitals brings, so the crystal may be unstable against one.", "The values with spin–orbit coupling rest on a further run, with no atom moved. All the others leave it out. In our tests on six compounds, our DFT code and VASP differed by 0.01 eV per atom on average in the coupling's effect on the formation energy.", "The hull is built from a list of measured and predicted phases of these elements, in the same method. Most of those were relaxed by a learned potential and then loosely by DFT, which in a few left the potential's cell as it was.", "In our tests the cohesive energies of 22 transition metals missed by 0.4 eV per atom on average, and a compound carries its elements' errors in proportion.", "The states at the Fermi level are averaged over about 0.1 eV.", "A label such as Pt1 counts that element's sites, in the structure's order.", "The formation energy is relative to bcc Ba, fcc Pt and hcp Zn.", "Our list of phases has no other structure of this formula, so none was compared."], "values": {"formation_energy_eV_per_atom": -0.557, "energy_above_hull_meV_per_atom": 64, "cohesive_energy_eV_per_atom": 3.61, "band_gap_eV": 0.0, "states_at_fermi_level_per_eV_per_atom": 0.36, "unenhanced_sommerfeld_coefficient_mJ_per_K2_per_mol_of_atoms": 0.84, "density_g_per_cm3": 11.3, "volume_Å3_per_atom": 17.5, "magnetic_order": "none", "formation_energy_with_spin_orbit_eV_per_atom": -0.53, "band_gap_with_spin_orbit_eV": 0.0, "states_at_fermi_level_with_spin_orbit_per_eV_per_atom": 0.36, "dimensions_of_bonding": 3, "is_polar": false, "nearest_neighbours_Å": {"Pt–Zn": 2.56, "Ba–Zn": 3.32}, "neighbours": {"Ba": "12 Zn (6 at 3.32 and 6 at 3.71 Å) and 6 Pt at 3.32 Å", "Pt1": "9 Zn (3 at 2.56 and 6 at 2.63 Å)", "Pt2": "6 Zn (2 at 2.61 and 4 at 2.64 Å), 2 Pt at 2.83 Å and 2 Ba at 3.32 Å", "Zn1": "5 Pt (1 at 2.56 and 4 at 2.64 Å), 6 Zn (2 at 2.93 and 4 at 3.04 Å) and 2 Ba at 3.71 Å", "Zn2": "4 Pt (2 at 2.61 and 2 at 2.63 Å), 6 Zn (2 at 2.85 and 4 at 3.04 Å) and 2 Ba at 3.32 Å"}, "lowest_mixture_of_other_formulas": [{"formula": "BaPt4Zn9", "space_group": "I4/mcm", "share_of_atoms": 0.55, "formation_energy_eV_per_atom": -0.542, "structure_is_by_analogy": true}, {"formula": "BaPt3Zn2", "space_group": "P6/mmm", "share_of_atoms": 0.31, "formation_energy_eV_per_atom": -0.799, "structure_is_from": "Alexandria"}, {"formula": "Pt7Zn12", "space_group": "Pbam", "share_of_atoms": 0.14, "formation_energy_eV_per_atom": -0.542, "structure_is_from": "the Materials Project"}], "energy_above_that_mixture_meV_per_atom": 64}, "structure": {"cell": {"a": 7.361, "c": 4.102}, "sites": [["Ba", "1a", 0, 0, 0], ["Pt", "1c", "1/3", "2/3", 0], ["Pt", "3k", 0.7948, 0.2052, 0.5], ["Zn", "3j", 0.534, 0.466, 0], ["Zn", "3k", 0.2043, 0.7957, 0.5]], "relaxed_in": "r²SCAN", "before_relaxation": {"source": "a calculated one from the Alexandria database", "space_group": "P-6m2", "cell": {"a": 7.406, "c": 4.193}, "sites": [["Ba", "1a", 0, 0, 0], ["Pt", "1c", "1/3", "2/3", 0], ["Pt", "3k", 0.7946, 0.2054, 0.5], ["Zn", "3j", 0.5349, 0.4651, 0], ["Zn", "3k", 0.2047, 0.7953, 0.5]]}}, "notes_on_the_results": {"notes": ["No lower state came from starting with parallel or opposed spins."]}, "run_times": {"relaxation_and_ground_state": ["The learned potential PET-MAD, first guess at the structure, which DFT may not use (11 atoms): 11 s on 4 vCPUs (AMD EPYC).", "Our DFT code, r²SCAN single point, 11 runs (11 atoms): from 20 s (225 k-points, light settings) to 93 s (225 k-points, spin-polarised, light settings) on 4 vCPUs (Intel Xeon), summing to 8.2 min.", "Our DFT code, r²SCAN single point, 2 runs (22 atoms, spin-polarised, light settings): 24 s (5×5×5 k-mesh) and 57 s (180 k-points) on 16 vCPUs (Intel Xeon).", "Our DFT code, r²SCAN relaxation (11 atoms, 225 k-points, 5 steps): 63 s on 4 vCPUs (Intel Xeon).", "Our DFT code, r²SCAN single point with band energies (11 atoms, 270 k-points, bands at 120 k-points): 14 s on 16 vCPUs (AMD EPYC).", "Our DFT code, r²SCAN single point with density of states (11 atoms, 112 k-points, 896-point k-mesh for the density of states): 42 s on 4 vCPUs (Intel Xeon).", "Our DFT code, r²SCAN+SOC single point with density of states (11 atoms, 112 k-points, 896-point k-mesh for the density of states): 48 s on 16 vCPUs (Intel Xeon).", "Together these used 79 vCPU-minutes."]}}